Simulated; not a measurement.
{"formula": "Mn3Pt12Au", "space_group": "P4/mmm", "property": "Bader charges", "method": {"name": "r²SCAN, with Bader's analysis of the density", "program": "our DFT code", "known_error": "In our tests on over 100 crystals, our DFT code's and VASP's mean charges of an element differed by 0.01 e in the median, and by about 0.3 e at most, in perchlorates, where our DFT code's match a calculation with all the electrons."}, "notes": ["Sites are numbered by element in the order of the structure's list, and are given only where an element's atoms differ by 0.05 e or more.", "A Bader charge is not an oxidation state: in a salt it's usually smaller, and in an alloy it also counts how the atoms share the space.", "Our own script averages the atoms' charges, and gives any maximum of the density on a bond between two like atoms of a non-metal or metalloid to those atoms.", "Electrons between the atoms, as in an electride, count as an atom's unless the density has a maximum there.", "The values leave out spin–orbit coupling.", "The remaining notes are on the crystal's structure and ground state.", "r²SCAN can give a metal moments that are too large, or that the real one lacks, and can choose the wrong order."], "caution": "The crystal's structure or ground state is in some doubt; see the notes after the results.", "structure": {"cell": {"a": 3.921, "c": 15.783}, "sites": [["Mn", "1a", 0, 0, 0], ["Mn", "2g", 0, 0, 0.2474], ["Pt", "1c", 0.5, 0.5, 0], ["Pt", "1d", 0.5, 0.5, 0.5], ["Pt", "2h", 0.5, 0.5, 0.2465], ["Pt", "4i", 0, 0.5, 0.1234], ["Pt", "4i", 0, 0.5, 0.3691], ["Au", "1b", 0, 0, 0.5]], "relaxed_in": "r²SCAN", "starting_structure": "a calculated one from the Alexandria database"}, "values": {"mean_charges_e": {"Mn": 1.13, "Pt": -0.29, "Au": 0.05}, "charges_of_unlike_sites_e": {"Pt1": -0.37, "Pt2": -0.07, "Pt3": -0.33, "Pt4": -0.37, "Pt5": -0.21}, "mean_basin_volumes_Å3": {"Mn": 9.5, "Pt": 16.5, "Au": 15.6}}, "ground_state": {"method": "r²SCAN", "program": "our DFT code", "energy_above_hull_meV_per_atom": 17, "magnetic_order": "antiferromagnetic", "kind_of_order_is_decided_in_this_method": false}, "notes_on_the_results": {"notes": ["The remaining notes are on the crystal's structure and ground state.", "The magnetic order is undecided, since the lowest states are too close to rank with confidence."]}, "run_times": {"this_property": ["Our DFT code, r²SCAN single point with Bader charges (32 atoms, 576 k-points, spin-polarised): 5.2 min on 16 vCPUs (Intel Xeon)."]}}